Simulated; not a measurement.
{"formula": "ZnAl10O16", "space_group": "R3m", "property": "surface energy and band edges", "of": {"face": "(1 0 -1 10)", "terminations": ["half a plane of O, with half a plane of O at 0.11 Å, half a plane of Al at 0.38 Å, 2 Al (out of 3 Al) at 0.49 Å, 2 O (out of 6 O) at 1.15 Å and 2 O at 1.31 Å beneath it as cut", "4 O (out of 6 O), with ZnAl at 0.34 Å, 2 Al at 0.46 Å, Al (out of 3 Al) at 0.61 Å, half a plane of Al at 0.84 Å, half a plane of O at 0.98 Å, half a plane of O at 1.20 Å and 4 O at 1.29 Å beneath it as cut"]}, "method": {"name": "r²SCAN on a slab", "program": "dft"}, "notes": ["The cut isn't flat, but goes round some atoms.", "The cut breaks 14.2 Al–O (1.78 to 2.01 Å) and 1.9 Zn–O (1.93 to 1.98 Å) bonds per nm², for the two new faces together.", "The slab's two sides differ, so its energy and stress are their means, and any pair of numbers is in the order of the terminations.", "The slab is bare and stoichiometric. A learned potential (PET-OMat) chose its cut.", "The remaining notes are on the crystal's structure and ground state.", "The gap in r²SCAN is typically 20 to 30% too narrow, by our tests."], "caution": "Some of these results are doubtful; see the notes after them.", "structure": {"cell": {"a": 5.656, "c": 27.116}, "sites": [["Zn", "3a", 0, 0, 0.0002], ["Al", "3a", 0, 0, 0.1185], ["Al", "3a", 0, 0, 0.3118], ["Al", "3a", 0, 0, 0.5001], ["Al", "3a", 0, 0, 0.6213], ["Al", "9b", 0.1615, 0.8385, 0.8895], ["Al", "9b", 0.1686, 0.8314, 0.3968], ["O", "3a", 0, 0, 0.1874], ["O", "3a", 0, 0, 0.4344], ["O", "3a", 0, 0, 0.6878], ["O", "3a", 0, 0, 0.9273], ["O", "9b", 0.1542, 0.8458, 0.2676], ["O", "9b", 0.165, 0.835, 0.7629], ["O", "9b", 0.166, 0.834, 0.5237], ["O", "9b", 0.1875, 0.8125, 0.0217]], "relaxed_in": "r²SCAN", "starting_structure": "a calculated one from the Materials Project", "slab": {"atoms": 216, "thickness_A": 19.0, "surface_cell": {"a": 5.66, "b": 18.66, "gamma": 90.0}}}, "values": {"mean_surface_energy_J_per_m2": null, "ionisation_energy_eV": null, "electron_affinity_eV": null}, "ground_state": {"method": "r²SCAN", "program": "dft", "energy_above_hull_meV_per_atom": 29, "magnetic_order": "none"}, "notes_on_the_results": {"notes": ["As cut, the slab has an electric field inside, from a polar cut or from charge that passes between its sides, and it wasn't relaxed. Another termination of this face needn't have one. Such a field tilts a slab's levels, and makes its energy depend on its thickness. So its figures are unreliable, and none is given as a value."], "on_the_method": {"known_error": "None applies, since it gives no value."}}, "run_times": {"this_property": ["The learned potential PET-OMat, first guess at the structure, which DFT may not use (27 atoms): 12 s on 4 vCPUs (AMD EPYC).", "The learned potential PET-OMat, screening and relaxations of candidate slabs, 8 runs: from 11 s (at most 128 atoms) to 6.5 min (at most 128 atoms, 9 faces) on 16 vCPUs, summing to 26 min.", "r²SCAN single point, 21 runs: from 14 s (27 atoms, 88 k-points) to 9.5 min (216 atoms, 30 k-points, cell with vacuum) on 16 vCPUs (AMD EPYC), summing to 61 min.", "r²SCAN single point, 5 runs (27 atoms): from 24 s (48 k-points) to 41 s (80 k-points) on 4 vCPUs (AMD EPYC), summing to 2.5 min.", "r²SCAN relaxation in a fixed cell, 2 runs (4 k-points, cell with vacuum): 39 s (108 atoms, 5 steps) and 1.7 min (162 atoms, 6 steps) on 16 vCPUs (AMD EPYC).", "r²SCAN single point with band energies (162 atoms, 9 k-points, bands at 14 k-points, cell with vacuum): 3.2 min on 16 vCPUs (AMD EPYC).", "r²SCAN single point with band energies, 2 runs (27 atoms, bands at 1 k-point): 14 s (25 k-points) and 16 s (32 k-points) on 4 vCPUs (AMD EPYC).", "HSE06 single point with band energies (27 atoms, 25 k-points, bands at 1 k-point): 23 s on 16 vCPUs (Intel Xeon).", "HSE06 single point (108 atoms, 4 k-points, cell with vacuum): 88 min on 16 vCPUs (AMD EPYC).", "Together these used 48 vCPU-hours.", "These runs were for 7 cuts of its faces together."]}}